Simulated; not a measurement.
{"formula": "Ra2OCl2", "space_group": "Ibam", "property": "spin–orbit splittings at the band edges", "method": {"name": "r²SCAN with spin–orbit coupling", "program": "dft", "known_error": "In our tests on 11 semiconductors with no atom heavier than tellurium, r²SCAN's split-off energies were typically 5% under the measured ones (in Carrier and Wei, arXiv:cond-mat/0403409), while its gaps are usually too narrow, and its spin splittings have had only one test against measurement (Sakano et al., arXiv:1205.3005)."}, "notes": ["The bands, and so the gap, were made self-consistent with spin–orbit coupling, with no atom moved.", "The crystal has an inversion, which with time reversal keeps every level twofold, so no band's spins are split.", "Coordinates of k are in the reciprocal axes of the conventional cell.", "The remaining notes are on the crystal's structure and ground state.", "Nearly all the compounds of Ra from which the hull is built are copies of like elements' compounds, so a missing competing phase is likelier than usual.", "The gap in r²SCAN+rVV10 is typically 20 to 30% too narrow, by our tests.", "With spin–orbit coupling a gap in r²SCAN+rVV10 is usually too narrow, so it needn't be nearer the real one than the gap without."], "structure": {"cell": {"a": 7.311, "b": 12.788, "c": 6.592}, "sites": [["Ra", "8j", 0.1979, 0.1027, 0], ["O", "4a", 0, 0, 0.25], ["Cl", "8j", 0.1499, 0.3573, 0]], "relaxed_in": "r²SCAN+rVV10", "starting_structure": "a guess, made by putting other elements into another crystal's structure, with its cell estimated from like compounds, by learned potentials and a fit to DFT's volumes"}, "values": {"r²SCAN_gap_without_the_coupling_eV": 3.47, "r²SCAN_gap_with_the_coupling_eV": 3.36, "valence_top_at": "near k = (0.5, 0.48, 0.19)", "conduction_bottom_at": "Γ", "valence_spin_splitting_meV": 0, "valence_spin_splitting_coefficient_α_eV_Å": 0, "conduction_spin_splitting_meV": 0, "conduction_spin_splitting_coefficient_α_eV_Å": 0}, "ground_state": {"method": "r²SCAN+rVV10", "program": "dft", "energy_above_hull_meV_per_atom": 0, "magnetic_order": "none"}, "notes_on_the_results": {"notes": ["Without the coupling, neither edge is a threefold level that lies clear of the other bands, so no split-off energy is given."]}, "run_times": {"this_property": ["r²SCAN single point, 2 runs (10 atoms): 10 s (32 k-points) and 26 s (135 k-points) on 4 vCPUs (Intel Xeon).", "r²SCAN single point with band energies, 2 runs (10 atoms, 32 k-points): 10 s (bands at 11 k-points) and 16 s (bands at 60 k-points) on 4 vCPUs.", "r²SCAN+SOC single point with band energies (10 atoms, 32 k-points, with a search for the band edges over many further k-points): 4.0 min on 16 vCPUs (Intel Xeon).", "Together these used 68 vCPU-minutes."]}}